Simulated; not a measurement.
{"formula": "Y6W0.75Te0.25O12", "space_group": "R-3", "property": "random alloy", "of": {"alloy": "Y6W1-xTexO12", "x": 0.25}, "method": {"name": "r²SCAN on a special quasirandom cell of 152 atoms, at 0 K and without the entropy of mixing; the gap is HSE06's without spin–orbit coupling, self-consistent on one k-point, plus what a dense mesh adds in the end members, and with degenerate band edges averaged", "program": "The DFT code, and icet 4.0 for the arrangement"}, "notes": ["A point with no name holds a band edge of an end member, and in the alloy may lie on a valley's slope.", "In our tests two codes' mixing energies differed by up to 1.3 meV per atom, which here would be 0.13 eV in the interaction parameter.", "The cell holds only 2 Te atoms, so it is a rough stand-in for a random alloy, above all for the bowing.", "The distances are means over each shared site's 6 nearest atoms.", "Coordinates of k are in the reciprocal axes of the conventional cell."], "values": {"band_gap_eV": 4.58, "band_gap_with_spin_orbit_eV": 4.48, "gap_type": "indirect", "valence_top_at": "near k = (0.47, −0.4, 0.17)", "conduction_bottom_at": "near k = (0.02, 0.92, 0.04)", "least_direct_gap_eV": 4.72, "gaps_to_the_conduction_edge_at_other_points_eV": {"zone-boundary point k = (0.5, 0.5, 0)": 4.68, "near k = (0.53, 0.27, 0.07)": 4.68, "Γ": 4.75}, "bowing_at_this_x_eV": 1.2, "bowing_with_spin_orbit_eV": 1.36, "end_members_gaps_in_this_structure_eV": {"Y6WO12": 4.56, "Y6TeO12": 4.75}, "mixing_energy_meV_per_atom": 0.0, "interaction_parameter_eV_per_shared_site": 0.003, "formation_energy_eV_per_atom": -3.571, "density_g_per_cm3": 5.79, "volume_Å3_per_atom": 13.52, "volume_above_vegards_law_percent": 0.0, "mean_nearest_neighbour_distances_Å": {"W–O": 1.94, "Te–O": 1.95}}, "structure": {"cell": {"a": 9.768, "c": 9.326}, "sites": [["Y", "18f", 0.0418, 0.2542, 0.644], [{"W": 0.75, "Te": 0.25}, "3a", 0, 0, 0], ["O", "18f", 0.0317, 0.2236, 0.4004], ["O", "18f", 0.0383, 0.183, 0.888]], "relaxed_in": "r²SCAN", "starting_structure": "one between the relaxed Y6WO12 and Y6TeO12, both begun in the structure of Y6WO12, which is a measured one from the Crystallography Open Database"}, "ground_state": {"method": "r²SCAN", "program": "dft", "energy_above_hull_meV_per_atom": 0}, "notes_on_the_results": {"notes": ["The gap with spin–orbit coupling is HSE06's, less the 0.10 eV that the coupling takes from r²SCAN's gap in this cell.", "The bowing is of the gap from near k = (0.47, −0.4, 0.17) to near k = (0.02, 0.92, 0.04), which is 4.56 eV in Y6WO12 and 5.55 in Y6TeO12.", "The structure is the supercell's average, in Y6WO12's symmetry, and the atoms lie up to 0.03 Å from its sites. A learned potential took the relaxation's first steps, and DFT finished it.", "The formation energy is relative to hcp Y (ferromagnetic in r²SCAN, unlike the real metal; the moments lower that metal by about 40 meV per Y atom), bcc W, trigonal Te and O₂ molecules."], "on_the_method": {"known_error": "In our tests on 35 oxides of early transition metals to which it gave over 4 eV, HSE06's gap was always wider than the measured one, mostly an edge of absorption, by 1.0 eV on average."}}, "run_times": {"this_property": ["r²SCAN single point (19 atoms, 54 k-points, spin-polarised): 3 s on one H100 GPU.", "r²SCAN single point, 2 runs (19 atoms): 7 s (3×3×3 k-mesh) and 14 s (160 k-points) on 4 vCPUs.", "r²SCAN relaxation (19 atoms, 54 k-points, 5 steps): 10 s on 16 vCPUs (AMD EPYC).", "r²SCAN single point with band energies, 2 runs (19 atoms, 54 k-points): 7 s (bands at 63 k-points) and 8 s (bands at 53 k-points) on 16 vCPUs (AMD EPYC).", "r²SCAN single point with band energies (19 atoms, 54 k-points, bands at 15 k-points): 10 s on 4 vCPUs (AMD EPYC).", "r²SCAN+SOC single point with band energies (19 atoms, 3×3×3 k-mesh, bands at 12 k-points): 10 s on 16 vCPUs (AMD EPYC).", "The learned potential PET-MAD, first guess at the structure, which DFT may not use (19 atoms): 12 s on 4 vCPUs (Intel Xeon).", "r²SCAN single point, 4 runs (19 atoms): from 15 s (64 k-points) to 20 s (54 k-points, spin-polarised) on 4 vCPUs, summing to 70 s.", "r²SCAN relaxation, 2 runs: 7 s (19 atoms, 54 k-points, 5 steps) and 2.0 min (152 atoms, 2×2×2 k-mesh, 4 steps) on 16 vCPUs (AMD EPYC).", "r²SCAN single point with band energies, 2 runs: 7 s (19 atoms, 54 k-points, bands at 63 k-points) and 92 s (152 atoms, 1 k-point, bands at 12 k-points) on 16 vCPUs (AMD EPYC).", "r²SCAN single point with band energies, 4 runs (19 atoms): from 7 s (8 k-points, bands at 5 k-points) to 13 s (54 k-points, bands at 18 k-points) on 4 vCPUs (AMD EPYC), summing to 40 s.", "The learned potential PET-MAD, relaxations of the shaken end members, with the choice of their supercell (152 atoms): 67 s on 4 vCPUs (Intel Xeon).", "HSE06 single point with band energies, 4 runs (19 atoms, bands at 5 k-points): from 20 s (3×3×3 k-mesh) to 39 s (8 k-points) on 16 vCPUs (AMD EPYC), summing to 2.0 min.", "icet and the learned potential PET-MAD, search for a special quasirandom structure, and its relaxation to start DFT from (152 atoms): 32 s on 4 vCPUs (Intel Xeon).", "r²SCAN+SOC single point with band energies (19 atoms, 8 k-points, bands at 5 k-points): 25 s on 4 vCPUs (AMD EPYC).", "r²SCAN+SOC single point with band energies, 2 runs: 11 s (19 atoms, 8 k-points, bands at 5 k-points) and 2.7 min (152 atoms, 1 k-point, bands at 2 k-points) on 16 vCPUs (AMD EPYC).", "HSE06 single point with unfolded bands (152 atoms, 1 k-point, bands at 5 k-points): 37 min on 32 vCPUs (AMD EPYC).", "Together these used 23 vCPU-hours and 3 s of an H100.", "Of these, the runs added for a random alloy's supercell (methods run: r²SCAN, a learned potential, HSE06, r²SCAN+SOC) used 22 vCPU-hours and 3 s of an H100.", "A calculation may also rest on runs that weren't added for it.", "Its runs, timed or not, include those on its pure end members."]}}